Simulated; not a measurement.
{"formula": "Ti3Pt4Al", "space_group": "Pmma", "property": "relaxed structure and formation energy", "method": {"name": "r²SCAN", "program": "our DFT code", "known_error": "On alloys and other crystals with few anions or none in our tests, it missed measured formation enthalpies by 0.05 eV per atom and volumes by 1.5% on average. Its competing phases and elements may have used any of our builds. Put on one zero, their energies agreed within 0.13 meV per atom in nine of ten, but about one magnetic run in fifty ended in another state."}, "notes": ["A learned potential took the relaxation's first steps, and DFT finished it. No distortion of lower symmetry was looked for, except any that an order of spins or orbitals brings, so the crystal may be unstable against one.", "The values with spin–orbit coupling rest on a further run, with no atom moved and the spins started along c. All the others leave it out. In our tests on six compounds, our DFT code and VASP differed by 0.01 eV per atom on average in the coupling's effect on the formation energy.", "The hull is built from a list of measured and predicted phases of these elements, in the same method. Most of those were relaxed by a learned potential and then loosely by DFT, which in a few left the potential's cell as it was.", "In our tests the cohesive energies of 22 transition metals missed by 0.4 eV per atom on average, and a compound carries its elements' errors in proportion.", "The states at the Fermi level are averaged over about 0.1 eV.", "A label such as Ti1 counts that element's sites, in the structure's order.", "The formation energy is relative to ω-Ti (lower in r²SCAN than its usual form), fcc Pt and fcc Al.", "Our list of phases has no other structure of this formula, so none was compared.", "r²SCAN can give a metal moments that are too large, or that the real one lacks, and can choose the wrong order."], "structure": {"cell": {"a": 9.112, "b": 5.589, "c": 4.78}, "sites": [["Ti", "2a", 0, 0, 0], ["Ti", "2e", 0.25, 0, 0.3859], ["Ti", "2f", 0.25, 0.5, 0.3854], ["Pt", "4h", 0, 0.2513, 0.5], ["Pt", "4k", 0.25, 0.2516, 0.8794], ["Al", "2b", 0, 0.5, 0]], "relaxed_in": "r²SCAN", "before_relaxation": {"source": "a calculated one from the Alexandria database", "space_group": "Pmma", "cell": {"a": 9.188, "b": 5.592, "c": 4.808}, "sites": [["Ti", "2a", 0, 0, 0], ["Ti", "2e", 0.25, 0, 0.3899], ["Ti", "2f", 0.25, 0.5, 0.3861], ["Pt", "4h", 0, 0.2507, 0.5], ["Pt", "4k", 0.25, 0.2506, 0.8834], ["Al", "2b", 0, 0.5, 0]]}}, "values": {"formation_energy_eV_per_atom": -0.986, "energy_above_hull_meV_per_atom": 46, "cohesive_energy_eV_per_atom": 6.03, "band_gap_eV": 0.0, "states_at_fermi_level_per_eV_per_atom": 0.65, "unenhanced_sommerfeld_coefficient_mJ_per_K2_per_mol_of_atoms": 1.52, "density_g_per_cm3": 12.97, "volume_Å3_per_atom": 15.21, "magnetic_order": "antiferromagnetic", "kind_of_order_is_decided_in_this_method": true, "net_moment_μB_per_formula_unit": 0.0, "formation_energy_with_spin_orbit_eV_per_atom": -0.973, "band_gap_with_spin_orbit_eV": 0.0, "states_at_fermi_level_with_spin_orbit_per_eV_per_atom": 0.66, "dimensions_of_bonding": 3, "is_polar": false, "nearest_neighbours_Å": {"Ti–Pt": 2.72, "Pt–Al": 2.73}, "neighbours": {"Ti1": "8 Pt (4 at 2.74 and 4 at 2.77 Å), 2 Al at 2.79 Å and 2 Ti at 2.93 Å [cuboctahedron]", "Ti2": "8 Pt (4 at 2.73, 2 at 2.75 and 2 at 2.80 Å) and 4 Ti (2 at 2.79 and 2 at 2.93 Å) [anticuboctahedron]", "Ti3": "8 Pt (4 at 2.72, 2 at 2.74 and 2 at 2.79 Å), 2 Ti at 2.79 Å and 2 Al at 2.93 Å [anticuboctahedron]", "Pt1": "6 Ti (2 at 2.72, 2 at 2.73 and 2 at 2.77 Å), 2 Al at 2.76 Å and 4 Pt (1 at 2.78, 1 at 2.81 and 2 at 2.91 Å) [cuboctahedron]", "Pt2": "2 Al at 2.73 Å, 6 Ti at 2.74 to 2.80 Å and 4 Pt (1 at 2.78, 1 at 2.81 and 2 at 2.91 Å) [anticuboctahedron]", "Al": "8 Pt (4 at 2.73 and 4 at 2.76 Å) and 4 Ti (2 at 2.79 and 2 at 2.93 Å) [cuboctahedron]"}, "lowest_mixture_of_other_formulas": [{"formula": "TiPt", "space_group": "P2_1/m", "share_of_atoms": 0.75, "formation_energy_eV_per_atom": -1.005, "structure_is_by_analogy": true}, {"formula": "PtAl", "space_group": "P2_13", "share_of_atoms": 0.25, "formation_energy_eV_per_atom": -1.11, "structure_is_from": "the Materials Project"}], "energy_above_that_mixture_meV_per_atom": 46}, "run_times": {"relaxation_and_ground_state": ["The learned potential PET-MAD, first guess at the structure, which DFT may not use (16 atoms): 14 s on 4 vCPUs (AMD EPYC).", "Our DFT code, r²SCAN single point, 2 runs (16 atoms): 13 s (144 k-points, light settings) and 16 s (36 k-points, spin-polarised) on 4 vCPUs (AMD EPYC).", "Our DFT code, r²SCAN single point, 35 runs (spin-polarised): from 11 s (16 atoms, 144 k-points, light settings) to 2.3 min (32 atoms, 72 k-points, light settings) on 16 vCPUs, summing to 22 min.", "Our DFT code, r²SCAN relaxation, 2 runs (spin-polarised): 19 s (16 atoms, 150 k-points, 4 steps) and 49 s (32 atoms, 96 k-points, 5 steps) on 16 vCPUs (AMD EPYC).", "Our DFT code, r²SCAN single point, 2 runs (16 atoms, 144 k-points, spin-polarised, light settings): 2.5 to 5.8 min each on 16 vCPUs.", "Our DFT code, r²SCAN single point with band energies (32 atoms, 192 k-points, bands at 95 k-points, spin-polarised): 95 s on 16 vCPUs (AMD EPYC).", "Our DFT code, r²SCAN single point with density of states (32 atoms, 48 k-points, 384-point k-mesh for the density of states, spin-polarised): 63 s on 16 vCPUs (AMD EPYC).", "Our DFT code, r²SCAN+SOC single point with density of states (32 atoms, 48 k-points, 384-point k-mesh for the density of states): 11 min on 16 vCPUs (Intel Xeon).", "Together these used 12 vCPU-hours."]}}